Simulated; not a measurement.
{"formula": "RbCrGeSe3", "space_group": "P2_1/m", "property": "electric field gradients and quadrupole couplings", "method": {"name": "r²SCAN+rVV10", "program": "dft", "known_error": "In our tests on 74 crystals, none a known magnet or with a U, 83 quadrupole couplings lay typically 10% from the measured ones, but small ones can be far off, and in four salts with nearly degenerate d orbitals Fe's Mössbauer splittings were mostly 1.6 to 3 times too large."}, "notes": ["The gradients are for atoms at rest. Vzz is the tensor's principal value of largest size. A coupling is the size of eQVzz/h, for the isotope's tabulated quadrupole moment Q (Stone, IAEA, INDC(NDS)-0833, 2021). A site's number counts its element's sites in the structure's order.", "The gradients are those of the magnetic state, whose order, uneven filling of the orbitals or slight distortion can give a site a gradient or an asymmetry that the structure's symmetry forbids. Where it makes a site's atoms differ, the largest is given. An NQR line leaves out the hyperfine field of that order, which would split it.", "The remaining notes are on the crystal's structure and ground state.", "Without a U, the gap in r²SCAN+rVV10 of a compound with moments on an open d shell can be several times too narrow.", "r²SCAN+rVV10 can choose the wrong magnetic order, or give one to a crystal that really has none."], "caution": "Some of these results are doubtful; see the notes after them.", "structure": {"cell": {"a": 8.562, "b": 3.788, "c": 10.445, "beta": 112.24}, "sites": [["Rb", "2e", 0.2192, 0.25, 0.2616], ["Cr", "2e", 0.628, 0.25, 0.1537], ["Ge", "2e", 0.1274, 0.25, 0.5552], ["Se", "2e", 0.1484, 0.25, 0.7939], ["Se", "2e", 0.5862, 0.25, 0.9037], ["Se", "2e", 0.6576, 0.25, 0.4125]], "relaxed_in": "r²SCAN+rVV10", "starting_structure": "a calculated one from the Open Quantum Materials Database"}, "values": {"sites": {"Rb": {"Vzz_1e21_V_per_m2": -4.82, "asymmetry": 0.58, "Vzz_axis": "at 41° to its shortest bond (to Se)", "isotope": "87Rb", "quadrupole_coupling_size_MHz": 15.6, "highest_NQR_line_MHz": 8.2}, "Cr": {"Vzz_1e21_V_per_m2": 0.57, "asymmetry": 0.1, "isotope": "53Cr", "quadrupole_coupling_size_MHz": 2.06, "highest_NQR_line_MHz": 1.03}, "Ge": {"Vzz_1e21_V_per_m2": -8.31, "asymmetry": 0.17, "isotope": "73Ge", "quadrupole_coupling_size_MHz": 39.4, "highest_NQR_line_MHz": 6.55}, "Se1": {"Vzz_1e21_V_per_m2": 18.2, "asymmetry": 0.1}, "Se2": {"Vzz_1e21_V_per_m2": -4.05, "asymmetry": 0.47}, "Se3": {"Vzz_1e21_V_per_m2": -11.1, "asymmetry": 0.93}}}, "ground_state": {"method": "r²SCAN+rVV10", "program": "dft", "energy_above_hull_meV_per_atom": 21, "magnetic_order": "ferromagnetic", "kind_of_order_is_decided_in_this_method": false}, "notes_on_the_results": {"notes": ["Where the asymmetry is near 1, Vzz's sign and axis say little.", "The remaining notes are on the crystal's structure and ground state.", "The magnetic order is undecided, since the lowest states are too close to rank with confidence.", "The gap depends on the order: in r²SCAN+rVV10 and on the same k-points, another state, with opposed spins and no net moment, has a gap that is 0.08 eV wider."]}, "run_times": {"this_property": ["r²SCAN+rVV10 single point with electric field gradients (12 atoms, 120 k-points, spin-polarised): 70 s on 16 vCPUs (Intel Xeon)."]}}